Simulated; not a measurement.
{"formula": "Ba2VO4", "space_group": "P2_1/c", "property": "vacancy", "of": {"defect": "O vacancy", "site": ["O", "4e", 0.2904, 0.5078, 0.0824], "charge": 0}, "method": {"name": "r²SCAN+U (U = 1 eV on V) supercell, relaxed in a fixed cell", "program": "dft"}, "notes": ["It is in a ferromagnetic supercell of 112 atoms that repeats every 12.9 Å.", "With a U, the energy of elemental O has a shift that is fitted to measured formation enthalpies.", "In the compound the chemical potential of O is at most its element's, and wherever it is lower, the vacancy costs less by as much.", "Only the neutral defect was calculated, though in a crystal with a gap a charged one may cost less.", "An element's sites are numbered in the order in which the structure lists them.", "The remaining notes are on the crystal's structure and ground state.", "r²SCAN+U can choose the wrong magnetic order, or give one to a crystal that really has none.", "A U can give moments to a compound with one d electron that really has none, as it does the metal SrVO₃, and VO₂, whose ions really pair."], "caution": "The crystal's structure or ground state is in some doubt; see the notes after the results.", "structure": {"cell": {"a": 6.129, "b": 7.689, "c": 11.644, "beta": 117.86}, "sites": [["Ba", "4e", 0.0265, 0.0043, 0.3029], ["Ba", "4e", 0.3155, 0.6565, 0.5751], ["V", "4e", 0.3401, 0.2193, 0.5816], ["O", "4e", 0.1421, 0.178, 0.1353], ["O", "4e", 0.2468, 0.174, 0.9268], ["O", "4e", 0.2904, 0.5078, 0.0824], ["O", "4e", 0.3358, 0.7406, 0.3314]], "relaxed_in": "r²SCAN+U (U = 1 eV on V)", "starting_structure": "a calculated one from the Materials Project"}, "values": {"formation_energy_with_its_atom_put_in_its_element_eV": 5.7, "element_as": "O₂'s fitted energy", "change_of_net_moment_muB": 0.0}, "ground_state": {"method": "r²SCAN+U", "program": "dft", "energy_above_hull_meV_per_atom": 0, "magnetic_order": "ferromagnetic", "kind_of_order_is_decided_in_this_method": false}, "notes_on_the_results": {"notes": ["Of the sites that DFT relaxed, the cheapest is O3.", "Relaxing moves the nearest atom, V, by 0.20 Å outwards.", "The crystal's gap in r²SCAN+U is 1.02 eV, and the vacancy leaves no level deep in it, and no free electrons or holes. Its filled levels lie up to about 0.1 eV above the valence band, so any electrons that it frees lie there or lower.", "Taken as a simple anion's, the vacancy frees two electrons. A U can hold them on single atoms, so relaxations were started with them on chosen atoms, and with none chosen. In the lowest, they go partly to 1 V at 1.8 Å from the empty site. The moment within that atom's sphere is 0.8 μB, against 0.7 in the crystal. Of the four starts, two ended in that state. The start on 1 V at 1.8 Å ended with them on 1 V at 1.8 Å, 0.13 eV higher. The start on 1 V at 3.8 Å and 1 V at 4.1 Å ended with them partly on 1 V at 3.8 Å, 0.15 eV higher. Other placements may be lower.", "A learned potential (PET-OMat) gave DFT its first guesses. It also pushed the atoms around this vacancy to look for other minima, and the lowest that it reached in that way led DFT to a higher form. Also relaxed: O1, 0.02 eV higher (its largest move is O's 0.31 Å); O2, 0.04 eV higher (its largest move is O's 0.29 Å); O4, 0.04 eV higher (its largest move is O's 0.35 Å and its shortest new contact is Ba–O at 3.34 Å); O3 from a pushed guess, 0.34 eV higher.", "The remaining notes are on the crystal's structure and ground state.", "The lowest calculated mixture of competing phases rests on the fitted energy of V, with which that metal's compounds are usually off by 0.1 eV for each of its atoms, and seldom by over 0.3. Alloys and other metal-rich compounds of V are left out in r²SCAN+U, and one of them might lower the mixture.", "The magnetic order is undecided, since the lowest states are too close to rank with confidence.", "The gap depends on the order: in r²SCAN+U and on the same k-points, another state, with opposed spins and no net moment, has a gap that is 0.11 eV wider."]}, "run_times": {"this_property": ["The learned potential PET-OMat, relaxations of a supercell with a vacancy (111 atoms, 4 defect positions): 3.9 min on 16 vCPUs (Intel Xeon).", "r²SCAN+U relaxation in a fixed cell, 25 runs (4 k-points, spin-polarised): from 2.3 min (112 atoms, 4 steps) to 18 min (111 atoms, 14 steps) on 16 vCPUs (AMD EPYC), summing to 2.9 h.", "r²SCAN+U single point (28 atoms, 16 k-points, spin-polarised): 26 s on 4 vCPUs (AMD EPYC).", "r²SCAN+U single point, 9 runs (spin-polarised): from 23 s (28 atoms, 48 k-points) to 7.5 min (111 atoms, 12 k-points) on 16 vCPUs (AMD EPYC), summing to 41 min.", "Together these used 59 vCPU-hours.", "Its runs, timed or not, include those on the perfect crystal, but not any shared ones behind its element's energy."]}}